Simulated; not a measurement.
{"fragment": "AlH2(dmap)", "formula": "AlC5H14NO", "abbreviations": {"dmap": "1-dimethylamino-2-propoxide, C5H12NO"}, "face": "Cu(111)", "about": "Part of a network of reactions for the thermal atomic layer deposition of Cu on itself. The slab was cut from the crystal at rev-vdW-DF2's lattice (a = 3.608 Å), and is 6.2 Å thick, with its lowest 50% of atoms held. In rev-vdW-DF2's tests of this slab with Cl, CO and an adatom, a finer k-mesh than the energies' moved an energy of adsorption by up to 0.02 eV (1.4%), a wider cell (where the site was the same) by 0.03 eV (2.2%), and more held layers by 0.04 eV (3.0%), where the percentages are of those energies' mean size.", "method": "Plane-wave PAW DFT. rev-vdW-DF2 made the structures and vibrations, from starts that learned potentials proposed, and r²SCAN+rVV10, optB88-vdW and RPBE are single points on those structures. optB88-vdW is close kin to rev-vdW-DF2, so their agreement shows little, and RPBE has no dispersion, so it binds large fragments too weakly. A star marks what is adsorbed. Each fragment is alone in its cell on a clean face, where a film that grows is crowded and rough. Energies are electronic, with no zero-point energy unless they say so. The slab is Cu64, with its lowest 32 atoms held, in a cell of 0.90 nm² by 25 Å, with a dipole correction. Its k-mesh is 2×2 shifted for structures and 4×4 shifted for energies, which are extrapolated from a Gaussian smearing of 0.2 eV. Each energy had a search for lower electronic states. rev-vdW-DF2's also tested for a magnet, and the other methods have spin only where it found one. Free molecules and solids were relaxed in rev-vdW-DF2 too, in cells and meshes of their own, and each method has one cutoff for them and the slab. Atoms count as bonded within 1.22 times the sum of their covalent radii plus 0.1 Å, and hollows of different stacking aren't told apart. Wavenumbers are with the slab held still, so by the reduced mass the stretch of a bond to one of its atoms is too low, by up to about half where that atom is much the lighter.", "search": "The learned potential PET-MAD relaxed 112 starts, which were made by docking it at random sites. It then tried 96 changes to the lowest. Another learned potential relaxed 144 more starts. DFT relaxed 5 of the proposed structures.", "known_errors": ["Against 9 binding energies of H, O and small molecules on Ru, Rh and Ir, derived from measurements, the mean absolute error was 0.33 eV (29% of the mean size) in rev-vdW-DF2, 0.49 (43%) in r²SCAN+rVV10, 0.33 (29%) in optB88-vdW and 0.29 (25%) in RPBE. In rev-vdW-DF2, all of them were too strong. RPBE's error is mostly that of NH₃ and two alkanes, which it binds too weakly or not at all. In rev-vdW-DF2, 7 differences between them of over 0.2 eV (0.61 on average) were 25% off, and 100% had the right sign. So rev-vdW-DF2 missed our pass mark (0.2 eV and 25%, with differences under 50% off and 85% right in sign). Trends between faces are barely tested. No measured case had a halogen, a precursor or a large ligand, or was on Mo or a compound.", "In all 26 whole reactions that were checked against tabulated enthalpies (of metal halides, carbonyls and RuO₄), all four methods put the way from the gaseous precursor to the film too far uphill, by a mean 1.6 to 1.9 eV a molecule (47% to 57% of the mean size). Their spread doesn't show this error, and how it's shared among the steps is unknown.", "A random 75 early fragments were searched again, about three times as hard and from another seed. In rev-vdW-DF2 that found a state over 0.1 eV lower (3% of a mean formation energy) in 6 of them, by at most 0.8 eV. The larger ones among them had had about 50 to 65 starts on PET-MAD, where later ones have 112."], "first_starts_that_became_something_else_on_PET-MAD": {"AlH(dmap)* + H*": 47, "Al(dmap)* + 2 H*": 19}, "adsorption_energy_eV": {"reaction": "AlH2(dmap)(g) → AlH2(dmap)*", "rev-vdW-DF2": -1.64, "r²SCAN+rVV10": -2.13, "optB88-vdW": -1.62, "RPBE": -0.57, "range": "1.56 eV, 105% of their mean size (0.51 eV without RPBE)", "signs": "agree"}, "formation_energy_eV": {"reaction": "Al(solid) + 5 CH4(g) + H2O(g) + NH3(g) → AlH2(dmap)* + 5.5 H2(g)", "rev-vdW-DF2": 2.09, "r²SCAN+rVV10": 2.17, "optB88-vdW": 1.84, "RPBE": 4.53, "range": "2.69 eV, 101% of their mean size (0.33 eV without RPBE)", "signs": "agree"}, "desorption": {"about": "Whole, by detailed balance with an ideal gas, assuming that every collision sticks with no barrier, on 15 sites a nm². It may react sooner. The adsorbate's atoms vibrate harmonically on a rigid slab, with imaginary modes and those under 50 cm⁻¹ raised to that, which understates the entropy of what is loosely bound.", "°C": [200, 300, 400], "rev-vdW-DF2_zero_point_change_on_adsorbing_eV": 0.01, "free_energy_of_adsorption_at_10_Pa_eV": {"rev-vdW-DF2": [-0.29, -0.01, 0.26], "r²SCAN+rVV10": [-0.77, -0.5, -0.23], "optB88-vdW": [-0.26, 0.01, 0.28], "RPBE": [0.79, 1.06, 1.33]}, "log10_rate_constant_per_s": {"rev-vdW-DF2": [0.8, 3.7, 5.7], "r²SCAN+rVV10": [-4.4, -0.6, 2.0], "optB88-vdW": [1.0, 3.9, 5.9], "RPBE": [12.2, 13.1, 13.7], "range": [16.6, 13.7, 11.7], "range_without_RPBE": [5.4, 4.5, 3.9]}}, "in_rev-vdW-DF2": {"bonded": "Al to 3 Cu; H to 1 Cu (×2)", "bonds_to_the_slab_Å": {"Al1–Cu(s)": [2.45, 2.46, 2.82], "H21–Cu(s)": [1.61], "H22–Cu(s)": [1.6]}, "own_bonds_Å": {"C2–C6": 1.52, "Al1–O8": 1.75, "C6–O8": 1.41, "C6–C9": 1.54, "Al1–N12": 2.08, "C9–N12": 1.49, "N12–C13": 1.48, "N12–C17": 1.49, "Al1–H21": 1.78, "Al1–H22": 1.79}, "bader_charge_e": 0.34, "bader_charges_e": {"Al1": 2.25, "C2": 0.03, "C6": 0.57, "O8": -1.32, "C9": 0.27, "N12": -1.11, "C13": 0.29, "C17": 0.28}, "work_function_eV": {"clean": 5.02, "with_it": 3.29}, "d_band_centre_of_the_bonded_atoms_when_clean_eV": -2.44, "largest_move_of_a_slab_atom_Å": 0.09, "wavenumbers_cm-1": "30 34 44 67 85 105 145 172 230 245 256 273 287 304 328 352 389 422 426 478 487 542 697 817 849 909 934 978 985 1002 1050 1065 1082 1086 1118 1164 1171 1225 1256 1294 1318 1345 1353 1390 1401 1414 1423 1428 1430 1441 1447 1450 1451 1461 2831 2910 2914 2923 2937 2973 2981 3005 3009 3027 3030 3045", "structure_Å": "Al1 0.00 0.00 2.09; C2 1.01 -1.82 5.40; H3 2.10 -1.99 5.37; H4 0.52 -2.68 4.91; H5 0.69 -1.78 6.45; C6 0.67 -0.54 4.66; H7 1.18 0.30 5.17; O8 1.09 -0.61 3.32; C9 -0.85 -0.28 4.68; H10 -1.37 -1.22 4.43; H11 -1.21 0.06 5.67; N12 -1.21 0.71 3.63; C13 -2.68 0.71 3.40; H14 -2.92 1.42 2.60; H15 -3.00 -0.29 3.09; H16 -3.21 1.00 4.32; C17 -0.79 2.08 4.02; H18 -1.06 2.78 3.22; H19 0.30 2.11 4.15; H20 -1.28 2.38 4.96; H21 -1.21 -1.23 1.65; H22 0.50 1.64 1.61; Cu(s) 1.61 -0.97 -0.01; Cu(s) 0.34 1.30 0.05; Cu(s) -0.99 -1.00 0.07"}, "doubts": ["Some of these results are doubtful; see the notes after them."], "notes_on_the_results": {"doubts": ["In DFT 1 of its 5 starts didn't stay whole, and the lowest of those became AlH(dmap)* + H*, so this minimum may be a high and short-lived one, whose energy is no guide to how strongly the face binds it."]}, "run_times": ["a search for a fragment's poses with the learned potential PET-MAD (86 atoms): 720 s on 16 vCPUs (AMD EPYC).", "relaxations with a learned potential, and not DFT (86 atoms): 37 s on one shared H100.", "rev-vdW-DF2 relaxation of a slab, 6 runs (64 to 86 atoms): 33 to 687 s each on 16 vCPUs (AMD EPYC, Intel Xeon).", "rev-vdW-DF2 single point on a slab, with a search for lower electronic states, 3 runs (64 to 86 atoms): 22 to 827 s each on 16 vCPUs (AMD EPYC).", "r²SCAN+rVV10 single point on a slab, with a search for lower electronic states, 2 runs (64 to 86 atoms): 210 to 432 s each on 16 vCPUs (AMD EPYC, Intel Xeon).", "optB88-vdW single point on a slab, with a search for lower electronic states, 2 runs (64 to 86 atoms): 73 to 162 s each on 16 vCPUs (Intel Xeon).", "RPBE single point on a slab, with a search for lower electronic states, 2 runs (64 to 86 atoms): 50 to 66 s each on 16 vCPUs (AMD EPYC).", "rev-vdW-DF2 force constants of an adsorbate by finite differences in the DFT code, 4 runs (86 atoms): 422 to 1,038 s each on 16 vCPUs (AMD EPYC, Intel Xeon)."]}